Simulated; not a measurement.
{"formula": "Y2Nb4In3C3", "space_group": "C2/c", "property": "plasma frequency and Fermi velocity", "method": {"name": "r²SCAN", "program": "The DFT code and BoltzTraP2 26.3.1", "known_error": "In our tests on 28 metals, its plasma frequencies missed the measured ones by 13% in the median and were mostly too high, most of all in the magnets Fe and FeSn, at 1.7 and 2.6 times the measured."}, "notes": ["BoltzTraP2 interpolated the bands from 1057 irreducible k-points. The sums over the Fermi surface are at 300 K, without spin–orbit coupling. The plasma frequency is Drude's, unscreened. All electrons are taken to have one mean free path λ, which isn't calculated. Correlations that make electrons heavier are left out."], "structure": {"cell": {"a": 10.056, "b": 5.795, "c": 14.859, "beta": 103.41}, "sites": [["Y", "8f", 0.0408, 0.0784, 0.8918], ["Nb", "8f", 0.1086, 0.4027, 0.0725], ["Nb", "8f", 0.2322, 0.4242, 0.4275], ["In", "4e", 0, 0.4578, 0.25], ["In", "8f", 0.2304, 0.1444, 0.2531], ["C", "4c", 0.25, 0.25, 0], ["C", "8f", 0.0872, 0.2614, 0.5]], "relaxed_in": "r²SCAN", "starting_structure": "a calculated one from the Open Quantum Materials Database"}, "values": {"plasma_frequency_eV": 2.16, "rms_fermi_velocity_1e5_m_per_s": 2.69, "resistivity_times_mean_free_path_1e-16_ohm_m2": 30.6, "lowest_plasma_frequency_eV": 1.77, "highest_plasma_frequency_eV": 2.52, "resistivity_times_mean_free_path_along_best_axis_1e-16_ohm_m2": 23.6, "resistivity_times_mean_free_path_along_worst_axis_1e-16_ohm_m2": 43.0}, "ground_state": {"method": "r²SCAN", "program": "dft", "energy_above_hull_meV_per_atom": 48, "magnetic_order": "none"}, "notes_on_the_results": {"notes": ["The plasma frequency is 2.52 eV at 6° from a, 2.12 along b and 1.77 at 6° from the normal to the ab plane, with a root mean square of 2.16. On their own k-mesh, these sums have 0.43 states per eV and atom at the Fermi level.", "The resistivity times λ is 23.6 × 10⁻¹⁶ Ω m² at 7° from a, 30.8 along b and 43.0 at 7° from the normal to the ab plane, with a harmonic mean of 30.6."]}, "run_times": {"this_property": ["r²SCAN single point with band energies, 8 runs (24 atoms, 120 k-points): from 42 s (bands at 57 k-points) to 2.3 min (bands at 320 k-points) on 16 vCPUs, summing to 10 min.", "BoltzTraP2, band interpolation and Boltzmann transport, 4 runs (24 atoms, 9 bands): from 2 s (57 irreducible k-points) to 6 s (1,057 irreducible k-points) on 4 vCPUs (Intel Xeon), summing to 13 s.", "Together these used 2.7 vCPU-hours."]}}